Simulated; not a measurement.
{"fragment": "Ir(CH2CHCH)(CO)3", "formula": "IrC6H4O3", "face": "Ir(100)", "about": "Part of a network of reactions for the thermal atomic layer deposition of Ir on itself. The slab was cut from the crystal at rev-vdW-DF2's lattice (a = 3.859 Å), and is 7.7 Å thick, with its lowest 60% of atoms held. In rev-vdW-DF2 its surface energy is 22% above that of the lowest face that was tried, (111). In rev-vdW-DF2's tests of this slab with Cl, CO and an adatom, a finer k-mesh than the energies' moved an energy of adsorption by up to 0.009 eV (0.5%), a wider cell (where the site was the same) by 0.02 eV (0.9%), and more held layers by 0.06 eV (3.3%), where the percentages are of those energies' mean size. This face is as it was cut. A real clean Ir(100) takes on a denser, nearly hexagonal top layer, which many adsorbates undo, and which wasn't calculated.", "method": "Plane-wave PAW DFT. rev-vdW-DF2 made the structures and vibrations, from starts that learned potentials proposed, and r²SCAN+rVV10, optB88-vdW and RPBE are single points on those structures. optB88-vdW is close kin to rev-vdW-DF2, so their agreement shows little, and RPBE has no dispersion, so it binds large fragments too weakly. A star marks what is adsorbed. Each fragment is alone in its cell on a clean face, where a film that grows is crowded and rough. Energies are electronic, with no zero-point energy unless they say so. The slab is Ir125, with its lowest 75 atoms held, in a cell of 1.86 nm² by 25 Å, with a dipole correction. Its k-mesh is 2×2 shifted for structures and 3×3 shifted for energies, which are extrapolated from a Gaussian smearing of 0.2 eV. Each energy had a search for lower electronic states. rev-vdW-DF2's also tested for a magnet, and the other methods have spin only where it found one. Free molecules and solids were relaxed in rev-vdW-DF2 too, in cells and meshes of their own, and each method has one cutoff for them and the slab. Atoms count as bonded within 1.22 times the sum of their covalent radii plus 0.1 Å, and hollows of different stacking aren't told apart. Wavenumbers are with the slab held still, so by the reduced mass the stretch of a bond to one of its atoms is too low, by up to about half where that atom is much the lighter.", "search": "The learned potential PET-MAD relaxed 112 starts, which were made by docking it at random sites. It then tried 96 changes to the lowest. Another learned potential relaxed 144 more starts. DFT relaxed 5 of the proposed structures. Its state came from none of those searches' starts, but from a second search or a saddle's descent.", "known_errors": ["Against 9 binding energies of H, O and small molecules on Ru, Rh and Ir, derived from measurements, the mean absolute error was 0.33 eV (29% of the mean size) in rev-vdW-DF2, 0.49 (43%) in r²SCAN+rVV10, 0.33 (29%) in optB88-vdW and 0.29 (25%) in RPBE. In rev-vdW-DF2, all of them were too strong. RPBE's error is mostly that of NH₃ and two alkanes, which it binds too weakly or not at all. In rev-vdW-DF2, 7 differences between them of over 0.2 eV (0.61 on average) were 25% off, and 100% had the right sign. So rev-vdW-DF2 missed our pass mark (0.2 eV and 25%, with differences under 50% off and 85% right in sign). Trends between faces are barely tested. No measured case had a halogen, a precursor or a large ligand, or was on Mo or a compound.", "In all 26 whole reactions that were checked against tabulated enthalpies (of metal halides, carbonyls and RuO₄), all four methods put the way from the gaseous precursor to the film too far uphill, by a mean 1.6 to 1.9 eV a molecule (47% to 57% of the mean size). Their spread doesn't show this error, and how it's shared among the steps is unknown.", "A random 75 early fragments were searched again, about three times as hard and from another seed. In rev-vdW-DF2 that found a state over 0.1 eV lower (3% of a mean formation energy) in 6 of them, by at most 0.8 eV. The larger ones among them had had about 50 to 65 starts on PET-MAD, where later ones have 112."], "first_starts_that_became_something_else_on_PET-MAD": {"Ir(CH2CHCH)(CO)2* + CO*": 54, "Ir(CH2CHCH)(CO)* + 2 CO*": 16, "Ir(CHCHCH)(CO)2* + CO* + H*": 3, "Ir(CH2CHC)(CO)3* + H*": 1, "others": 3}, "formation_energy_eV": {"reaction": "Ir(solid) + 6 CH4(g) + 3 H2O(g) → Ir(CH2CHCH)(CO)3* + 13 H2(g)", "rev-vdW-DF2": 4.77, "r²SCAN+rVV10": 5.34, "optB88-vdW": 4.6, "RPBE": 7.06, "range": "2.46 eV, 45% of their mean size (0.74 eV without RPBE)", "signs": "agree"}, "in_rev-vdW-DF2": {"bonded": "Ir to 4 Ir; C to 1 Ir (×5)", "bonds_to_the_slab_Å": {"Ir1–Ir(s)": [2.71, 2.72, 2.78, 2.83], "C2–Ir(s)": [2.07], "C4–Ir(s)": [2.24], "C6–Ir(s)": [2.15], "C9–Ir(s)": [2.03], "C13–Ir(s)": [2.0]}, "own_bonds_Å": {"Ir1–C2": 2.16, "C2–C4": 1.48, "C4–C6": 1.49, "Ir1–C9": 2.08, "C9–O10": 1.18, "Ir1–C11": 1.88, "C11–O12": 1.15, "Ir1–C13": 2.15, "C13–O14": 1.18}, "bader_charge_e": -0.38, "bader_charges_e": {"Ir1": 0.42, "C2": -0.24, "C4": -0.09, "C6": -0.11, "C9": 0.84, "O10": -1.07, "C11": 0.98, "O12": -1.08, "C13": 0.83, "O14": -1.07}, "work_function_eV": {"clean": 5.81, "with_it": 5.75}, "d_band_centre_of_the_bonded_atoms_when_clean_eV": -2.03, "largest_move_of_a_slab_atom_Å": 0.16, "wavenumbers_cm-1": "34 51 57 64 80 92 130 146 183 198 215 286 326 365 376 398 400 417 424 464 484 497 503 545 572 692 798 872 910 1012 1052 1109 1189 1289 1379 1809 1825 2018 2951 2960 2982 3023", "poses_and_their_eV_above_it_on_the_structures_mesh": [["Ir to 4 Ir; C to 1 Ir (×5)", 0.0], ["Ir to 4 Ir; C to 2 Ir (×2); H to 1 Ir; C to 1 Ir (×2)", 0.23], ["Ir to 4 Ir; C to 1 Ir (×5)", 0.24], ["Ir to 4 Ir; C to 2 Ir; C to 1 Ir (×3)", 0.37]], "structure_Å": "Ir1 0.00 0.00 1.98; C2 1.78 -1.22 2.01; H3 1.63 -2.16 2.56; C4 3.19 -0.75 2.07; H5 3.83 -1.39 2.70; C6 3.57 0.68 2.08; H7 2.80 1.36 2.47; H8 4.54 0.85 2.58; C9 -1.35 -1.57 2.15; O10 -1.75 -2.20 3.06; C11 0.41 0.40 3.76; O12 0.68 0.65 4.86; C13 -1.55 1.47 2.14; O14 -2.09 2.03 3.03; Ir(s) -1.57 -1.47 0.13; Ir(s) -1.56 1.40 0.14; Ir(s) 1.25 -1.42 0.02; Ir(s) 1.21 1.37 -0.03; Ir(s) 3.92 -1.39 0.05; Ir(s) 3.92 1.31 0.05"}, "run_times": ["a search for a fragment's poses with the learned potential PET-MAD (139 atoms): 1,613 s on 16 vCPUs (AMD EPYC).", "relaxations with a learned potential, and not DFT (139 atoms): 61 s on one shared H100.", "rev-vdW-DF2 relaxation of a slab, 6 runs (125 to 139 atoms): 186 to 1,520 s each on 16 vCPUs (AMD EPYC, Intel Xeon).", "a run of the DFT code that needed more memory, 2 runs (125 to 139 atoms): 276 to 450 s each on 16 vCPUs (AMD EPYC, Intel Xeon).", "rev-vdW-DF2 single point on a slab, with a search for lower electronic states, 2 runs (125 to 139 atoms): 490 to 863 s each on 32 vCPUs (Intel Xeon).", "r²SCAN+rVV10 single point on a slab, with a search for lower electronic states, 2 runs (125 to 139 atoms): 405 to 1,529 s each on 16 vCPUs (AMD EPYC, Intel Xeon).", "optB88-vdW single point on a slab, with a search for lower electronic states, 2 runs (125 to 139 atoms): 155 to 790 s each on 16 vCPUs (AMD EPYC, Intel Xeon).", "RPBE single point on a slab, with a search for lower electronic states, 2 runs (125 to 139 atoms): 213 to 231 s each on 16 vCPUs (Intel Xeon).", "rev-vdW-DF2 single point on a slab, with a search for lower electronic states (125 atoms): 291 s on 16 vCPUs (Intel Xeon).", "rev-vdW-DF2 force constants of an adsorbate by finite differences in the DFT code, 3 runs (139 atoms): 1,560 to 2,042 s each on 16 vCPUs (AMD EPYC, Intel Xeon)."]}